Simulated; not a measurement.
{"material": "amorphous Hf₅₂Nb₃₁Ta₁₇ oxide", "family": "amorphous high-κ oxides", "design": {"base": "Hf", "second": "Ta", "second_percent": 17, "third": "Nb", "third_percent": 31, "fourth": null, "fourth_percent": 0, "nitrogen": 0}, "nominal_atomic_percent": {"Hf": 16.05, "Nb": 9.57, "O": 69.14, "Ta": 5.25}, "method": "One cell of this glass, which learned potentials quenched from the melt and DFT then relaxed. One cell's values scatter about the glass's. Springs kept the hot anions from pairing. So fast a quench leaves more disorder than a real glass has, and the composition may really crystallise or unmix. VASP then calculated the cells in r²SCAN+rVV10 at one k-point, without spin. A cell counts as relaxed if no force is over 0.15 eV/Å. A learned potential proposes how the ions follow a strain or a field, and directions in which it slides are pinned. That can leave one cell's modulus a fifth too high. The moduli are Voigt's averages, an upper bound. Neighbours are counted within 1.32 times the cation's usual distance to its three nearest anions, and their means are over the cations. The mean bond length averages each kind of bond's median. The formation energy is from the elements' crystals and molecules, whose runs had their own cutoff and k-meshes, with no correction. The electrons' responses are plain r²SCAN's. The spectrum is of independent electrons on a finer mesh, with the empty bands raised by HSE06's shift. Tauc's line is fitted where α is 30,000 to 200,000 per cm, and no gap is given where it ends well below the cells' lowest transitions. The index is at 633 nm, from ε∞ in a finite field, with that spectrum's dispersion.", "check_against_measurements": {"summary": "Against measurements on dense films and bulk glasses of oxides and oxynitrides, this method's mean error, and its root-mean-square error in a change, were: density 1% low and 5% (45 cases); Young's modulus 18% low and 21% (29 cases); index 1% high and 3% (34 cases); dielectric constant κ 3% low and 37% (76 cases); Tauc gap 13% low and 23% (31 cases, and 1 with no value). Over amorphous materials of all sorts, they were 1% high and 2% for 50 bond lengths, and 1% high and 13% for 53 coordination numbers. No formation energy or thermal conductivity was compared.", "properties": {"density": {"bar": "met", "least_change_taken_as_resolved": "12%"}, "Young's modulus": {"bar": "missed, with an error in a change of 21% (23% among films), against a bar of 11% and 64% for predicting no change", "least_change_taken_as_resolved": "26%"}, "refractive index": {"bar": "missed, with an error in a change of 4.1% among films, against a bar of 3.5% and 19% for predicting no change", "least_change_taken_as_resolved": "7%"}, "dielectric constant κ": {"bar": "missed, with an error in a change of 37% (45% among films), against a bar of 15% and 90% for predicting no change", "least_change_taken_as_resolved": "57%"}, "Tauc gap": {"bar": "missed, with an error in a change of 23%, against a bar of 9% and 39% for predicting no change", "least_change_taken_as_resolved": "26%"}, "mean bond length": {"bar": "missed, with an error in a change of 2.7% among films, against a bar of 2% and 22% for predicting no change", "least_change_taken_as_resolved": "4%"}, "mean coordination number": {"bar": "missed, with an error in a change of 13% (15% among films), against a bar of 10% and 69% for predicting no change", "least_change_taken_as_resolved": "17%"}}}, "atoms_in_the_cell": {"Hf": 16, "Nb": 10, "O": 72, "Ta": 6}, "density_g_per_cm3": 7.327, "mean_coordination": 6.0, "mean_bond_length_angstrom": 2.036, "formation_energy_ev_per_atom": -3.259, "static_dielectric_constant": 17.725, "refractive_index": 2.116, "tauc_gap_ev": 4.423, "electronic_dielectric_constant": 4.3, "hse06_gap_between_levels_at_gamma_ev": 4.389, "failures": ["It gave no elastic constants. They came out unstable, which this method's noise can cause."], "structure_from_the_learned_potential": {"cubic_cell_side_angstrom": 11.125, "positions_angstrom": {"Hf": [[9.486, 6.661, 6.77], [6.568, 0.162, 4.304], [7.375, 4.513, 8.35], [5.758, 1.788, 1.682], [0.935, 1.609, 6.197], [1.671, 8.004, 1.654], [8.308, 9.643, 6.324], [10.639, 4.669, 1.581], [10.688, 10.337, 4.01], [8.231, 10.49, 9.595], [4.527, 10.394, 6.597], [2.497, 5.304, 0.163], [0.233, 9.897, 7.828], [4.523, 0.126, 9.824], [8.638, 1.904, 6.776], [3.005, 8.35, 9.658]], "Nb": [[9.23, 1.734, 3.362], [6.038, 4.671, 0.134], [4.946, 9.608, 1.507], [6.178, 7.604, 7.854], [1.666, 2.125, 9.476], [7.569, 4.512, 3.659], [5.079, 2.369, 6.484], [1.537, 5.111, 8.092], [2.865, 10.657, 3.949], [8.238, 6.894, 10.734]], "O": [[7.716, 7.621, 6.202], [2.464, 6.263, 9.345], [8.478, 0.562, 5.167], [10.541, 10.209, 9.724], [6.758, 2.69, 0.169], [11.008, 5.793, 8.066], [4.888, 9.271, 10.847], [5.314, 8.469, 6.35], [8.316, 8.743, 10.716], [6.484, 0.21, 9.79], [4.279, 4.632, 0.685], [2.759, 0.031, 5.798], [8.944, 0.913, 10.788], [8.898, 0.089, 7.754], [0.395, 9.822, 1.74], [1.703, 8.702, 8.13], [4.424, 6.883, 4.684], [0.81, 1.219, 10.906], [1.126, 8.468, 10.845], [7.233, 9.391, 4.436], [3.933, 3.752, 6.86], [4.66, 9.983, 4.41], [9.224, 11.122, 2.738], [7.224, 9.172, 8.232], [4.527, 0.479, 0.738], [7.035, 6.28, 4.118], [7.813, 6.602, 8.761], [9.667, 9.03, 4.908], [9.622, 6.299, 0.596], [2.351, 0.997, 2.959], [5.741, 5.805, 6.973], [8.519, 3.145, 4.712], [0.088, 10.828, 6.032], [10.829, 6.295, 5.384], [1.611, 7.092, 3.484], [5.668, 4.057, 4.884], [5.709, 8.208, 2.573], [3.079, 4.723, 4.053], [9.838, 8.607, 7.499], [2.302, 5.675, 6.353], [10.399, 2.517, 6.612], [1.433, 9.553, 4.066], [10.398, 3.682, 10.919], [0.949, 6.102, 1.178], [1.745, 3.684, 1.466], [7.131, 1.8, 3.165], [6.589, 4.2, 2.123], [6.597, 6.507, 0.436], [2.523, 10.383, 10.399], [6.774, 2.865, 7.088], [9.101, 5.142, 2.885], [4.086, 9.793, 8.436], [4.972, 1.371, 4.922], [1.667, 4.053, 9.892], [4.566, 1.075, 7.727], [1.174, 0.745, 8.171], [3.182, 7.262, 0.541], [10.915, 1.368, 4.151], [4.265, 2.7, 2.582], [3.403, 1.896, 9.826], [7.998, 4.693, 10.386], [0.494, 4.372, 3.48], [6.459, 10.929, 6.367], [2.054, 2.61, 4.93], [1.477, 3.192, 7.678], [3.185, 9.469, 2.17], [9.37, 2.8, 1.809], [5.623, 4.492, 9.465], [8.548, 2.789, 8.818], [8.573, 4.932, 6.848], [6.176, 10.88, 2.295], [4.848, 7.42, 9.047]], "Ta": [[6.085, 7.855, 4.435], [8.789, 2.749, 10.746], [4.432, 5.226, 5.599], [2.521, 3.04, 3.111], [1.271, 5.685, 4.564], [0.721, 10.391, 11.077]]}}, "structure_relaxed_by_dft": {"cubic_cell_side_angstrom": 11.093, "positions_angstrom": {"Hf": [[9.451, 6.658, 6.695], [6.559, 0.198, 4.296], [7.391, 4.504, 8.321], [5.739, 1.83, 1.679], [0.938, 1.596, 6.187], [1.678, 7.972, 1.676], [8.303, 9.646, 6.293], [10.604, 4.651, 1.563], [10.642, 10.263, 3.973], [8.211, 10.454, 9.549], [4.52, 10.4, 6.581], [2.497, 5.293, 0.163], [0.24, 9.87, 7.797], [4.495, 0.155, 9.791], [8.606, 1.913, 6.745], [3.006, 8.335, 9.635]], "Nb": [[9.234, 1.736, 3.358], [6.04, 4.66, 0.121], [4.952, 9.602, 1.509], [6.162, 7.591, 7.833], [1.6, 2.146, 9.488], [7.507, 4.421, 3.671], [5.054, 2.393, 6.488], [1.511, 5.118, 8.069], [2.854, 10.619, 3.944], [8.228, 6.876, 10.707]], "O": [[7.656, 7.61, 6.137], [2.462, 6.255, 9.319], [8.493, 0.529, 5.14], [10.517, 10.136, 9.69], [6.769, 2.674, 0.141], [10.944, 5.807, 8.034], [4.869, 9.256, 10.82], [5.298, 8.474, 6.33], [8.296, 8.721, 10.682], [6.466, 0.213, 9.751], [4.275, 4.539, 0.616], [2.719, 0.044, 5.793], [8.95, 0.89, 10.734], [8.904, 0.088, 7.724], [0.357, 9.753, 1.766], [1.715, 8.676, 8.092], [4.426, 6.886, 4.66], [0.771, 1.199, 10.914], [1.148, 8.424, 10.831], [7.214, 9.4, 4.432], [3.909, 3.779, 6.87], [4.648, 9.969, 4.408], [9.167, 0.01, 2.725], [7.227, 9.159, 8.178], [4.523, 0.502, 0.734], [7.011, 6.213, 4.088], [7.807, 6.596, 8.719], [9.642, 8.928, 4.862], [9.569, 6.282, 0.67], [2.306, 0.993, 2.956], [5.711, 5.826, 6.937], [8.496, 3.071, 4.762], [0.057, 10.782, 5.99], [10.783, 6.203, 5.334], [1.619, 7.047, 3.493], [5.643, 4.009, 4.906], [5.735, 8.225, 2.584], [3.098, 4.713, 4.028], [9.814, 8.581, 7.447], [2.303, 5.684, 6.323], [10.373, 2.51, 6.583], [1.436, 9.498, 4.07], [10.397, 3.669, 10.876], [0.939, 6.081, 1.189], [1.754, 3.658, 1.419], [7.106, 1.873, 3.185], [6.526, 4.17, 2.094], [6.565, 6.506, 0.401], [2.511, 10.358, 10.367], [6.753, 2.862, 7.095], [9.065, 5.012, 2.924], [4.087, 9.77, 8.414], [4.926, 1.344, 4.956], [1.63, 4.079, 9.847], [4.537, 1.093, 7.739], [1.134, 0.752, 8.163], [3.191, 7.22, 0.569], [10.915, 1.36, 4.119], [4.24, 2.688, 2.614], [3.335, 1.911, 9.818], [8.016, 4.694, 10.361], [0.528, 4.294, 3.442], [6.461, 10.948, 6.367], [2.055, 2.641, 4.946], [1.455, 3.201, 7.661], [3.185, 9.453, 2.168], [9.319, 2.758, 1.756], [5.645, 4.466, 9.399], [8.561, 2.79, 8.771], [8.505, 4.939, 6.756], [6.156, 10.912, 2.303], [4.851, 7.401, 9.047]], "Ta": [[6.114, 7.826, 4.454], [8.775, 2.725, 10.714], [4.401, 5.227, 5.576], [2.477, 3.015, 3.095], [1.281, 5.623, 4.549], [0.707, 10.346, 11.061]]}}, "run_times": ["melt and quench on the learned potential PET-MAD-S 1.6 (with VASP's single points, to correct its pressure), 6 runs (97 to 104 atoms): 6,403 to 7,323 s each on 4 vCPUs (AMD EPYC).", "r²SCAN+rVV10 relaxation in VASP, 6 runs (97 to 104 atoms): 302 to 1,619 s each on 16 vCPUs (AMD EPYC, Intel Xeon).", "r²SCAN response to a field in VASP, 4 runs (97 to 104 atoms): 1,850 to 2,502 s each on 16 vCPUs (AMD EPYC, Intel Xeon).", "r²SCAN+rVV10 force constants in VASP, 4 runs (97 to 104 atoms): 515 to 770 s each on 16 vCPUs (AMD EPYC).", "r²SCAN+rVV10 elastic constants in VASP, 4 runs (97 to 104 atoms): 931 to 1,492 s each on 16 vCPUs (Intel Xeon).", "HSE06 levels in VASP, 4 runs (97 to 104 atoms): 203 to 241 s each on 16 vCPUs (AMD EPYC, Intel Xeon).", "r²SCAN optical spectrum in VASP, 4 runs (97 to 104 atoms): 636 to 828 s each on 16 vCPUs (AMD EPYC, Intel Xeon).", "r²SCAN+rVV10 elastic constants in VASP, with no result, 2 runs: 937 to 1,151 s each on 16 vCPUs (Intel Xeon).", "r²SCAN response to a field in VASP (again, by damped steps, as the Born charges had missed their sum rule) (97 atoms): 2,893 s on 16 vCPUs (AMD EPYC)."]}